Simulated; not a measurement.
{"material": "amorphous Zn₆₆In₂₉Si₅ oxide", "family": "amorphous oxide semiconductors", "design": {"base": "Zn", "second": "Si", "second_percent": 5, "third": "In", "third_percent": 29, "fourth": null, "fourth_percent": 0}, "nominal_atomic_percent": {"In": 13.21, "O": 54.44, "Si": 2.28, "Zn": 30.07}, "method": "One cell of this glass, which learned potentials quenched from the melt and DFT then relaxed. One cell's values scatter about the glass's. Springs kept the hot anions from pairing. So fast a quench leaves more disorder than a real glass has, and the composition may really crystallise or unmix. VASP then calculated the cells in r²SCAN+rVV10 at one k-point, without spin. A learned potential proposes how the ions follow a strain or a field, and directions in which it slides are pinned. That can leave one cell's modulus a fifth too high. The moduli are Voigt's averages, an upper bound. Neighbours are counted within 1.32 times the cation's usual distance to its three nearest anions, and their means are over the cations. The mean bond length averages each kind of bond's median. The formation energy is from the elements' crystals and molecules, with no correction. The electrons' responses are plain r²SCAN's. The spectrum is of independent electrons on a finer mesh, with the empty bands raised by HSE06's shift. Tauc's line is fitted where α is 30,000 to 200,000 per cm, and no gap is given where it ends well below the cells' lowest transitions. The index is at 633 nm, from ε∞ in a finite field, with that spectrum's dispersion.", "check_against_measurements": {"summary": "Against measurements on dense films and bulk glasses of oxides and oxynitrides, this method's mean error, and its root-mean-square error in a change, were: density 1% low and 5% (45 cases); Young's modulus 18% low and 21% (29 cases); index 1% high and 3% (34 cases); dielectric constant κ 3% low and 37% (76 cases); Tauc gap 13% low and 23% (31 cases, and 1 with no value). Over amorphous materials of all sorts, they were 1% high and 2% for 50 bond lengths, and 1% high and 13% for 53 coordination numbers. No formation energy or thermal conductivity was compared.", "properties": {"density": {"bar": "met", "least_change_taken_as_resolved": "12%"}, "Young's modulus": {"bar": "missed, with an error in a change of 21% (23% among films), against a bar of 11% and 64% for predicting no change", "least_change_taken_as_resolved": "26%"}, "refractive index": {"bar": "missed, with an error in a change of 4.1% among films, against a bar of 3.5% and 19% for predicting no change", "least_change_taken_as_resolved": "7%"}, "dielectric constant κ": {"bar": "missed, with an error in a change of 37% (45% among films), against a bar of 15% and 90% for predicting no change", "least_change_taken_as_resolved": "57%"}, "mean bond length": {"bar": "missed, with an error in a change of 2.7% among films, against a bar of 2% and 22% for predicting no change", "least_change_taken_as_resolved": "4%"}, "mean coordination number": {"bar": "missed, with an error in a change of 13% (15% among films), against a bar of 10% and 69% for predicting no change", "least_change_taken_as_resolved": "17%"}}}, "atoms_in_the_cell": {"In": 12, "O": 54, "Si": 3, "Zn": 30}, "density_g_per_cm3": 5.843, "youngs_modulus_gpa": 98.568, "mean_coordination": 4.644, "mean_bond_length_angstrom": 2.03, "formation_energy_ev_per_atom": -1.724, "bulk_modulus_gpa": 90.212, "shear_modulus_gpa": 37.396, "failures": [], "structure_from_the_learned_potential": {"cubic_cell_side_angstrom": 10.71, "positions_angstrom": {"In": [[2.573, 8.22, 0.345], [5.395, 2.167, 5.518], [2.693, 4.78, 4.823], [5.433, 6.303, 5.666], [5.01, 5.531, 10.682], [5.972, 9.298, 4.982], [0.642, 9.848, 5.872], [6.644, 2.621, 10.652], [0.675, 0.249, 8.935], [5.004, 4.13, 7.894], [2.072, 2.014, 3.819], [0.506, 7.462, 8.39]], "O": [[3.153, 0.332, 2.847], [3.001, 2.102, 10.669], [10.198, 0.671, 7.089], [3.47, 6.337, 1.143], [8.169, 2.027, 1.265], [8.701, 4.841, 4.455], [6.87, 10.258, 3.225], [5.312, 1.004, 0.768], [0.686, 0.711, 4.551], [8.947, 1.623, 4.215], [9.245, 9.516, 4.934], [4.845, 10.097, 8.723], [0.149, 7.891, 6.419], [2.117, 0.046, 7.408], [7.678, 9.21, 10.022], [2.455, 7.799, 8.954], [9.474, 10.066, 1.529], [0.574, 7.392, 0.542], [3.332, 2.692, 5.473], [5.822, 2.574, 3.515], [4.725, 8.677, 0.782], [8.64, 6.547, 10.622], [4.51, 8.838, 3.457], [7.287, 1.854, 6.41], [1.322, 5.743, 3.333], [2.111, 10.26, 10.421], [10.626, 5.592, 8.815], [9.285, 7.466, 2.676], [8.334, 7.48, 7.941], [4.415, 5.744, 3.939], [3.671, 5.462, 6.742], [3.618, 4.45, 9.48], [1.389, 4.162, 0.179], [10.119, 1.541, 9.955], [2.008, 8.719, 2.485], [6.573, 4.415, 9.348], [3.125, 3.491, 2.793], [2.552, 9.416, 5.056], [6.557, 6.113, 2.356], [7.751, 9.921, 7.414], [0.873, 3.589, 4.855], [9.525, 3.309, 7.034], [5.512, 6.881, 9.172], [4.705, 2.106, 7.824], [4.781, 8.103, 6.489], [7.447, 1.308, 9.295], [0.666, 1.827, 2.066], [6.194, 4.414, 6.165], [1.722, 2.912, 8.477], [7.128, 7.529, 5.119], [9.789, 4.533, 1.616], [5.46, 3.874, 1.119], [10.034, 9.198, 8.994], [5.11, 0.133, 5.95]], "Si": [[8.41, 9.001, 8.571], [2.985, 9.513, 3.52], [2.423, 3.412, 9.893]], "Zn": [[3.758, 9.75, 6.981], [8.198, 5.605, 1.483], [8.57, 9.256, 3.116], [10.394, 4.583, 3.584], [5.472, 10.101, 1.862], [1.854, 0.726, 1.144], [4.361, 2.313, 1.858], [10.129, 0.627, 2.991], [5.652, 4.449, 3.036], [4.004, 0.531, 9.972], [2.847, 1.849, 7.179], [10.093, 2.739, 0.89], [8.579, 0.391, 0.096], [9.431, 8.253, 0.603], [2.258, 4.925, 1.791], [10.386, 2.168, 5.592], [8.927, 1.893, 8.216], [0.559, 7.379, 2.614], [8.907, 7.929, 6.06], [3.873, 7.085, 7.958], [4.751, 7.17, 2.424], [5.723, 8.756, 9.813], [0.278, 4.053, 7.893], [7.436, 1.608, 3.038], [8.024, 3.705, 5.838], [10.58, 5.583, 0.049], [7.542, 6.133, 9.096], [6.219, 0.588, 7.865], [8.018, 6.453, 3.789], [8.48, 0.38, 5.839]]}}, "structure_relaxed_by_dft": {"cubic_cell_side_angstrom": 10.681, "positions_angstrom": {"In": [[2.57, 8.205, 0.34], [5.38, 2.167, 5.504], [2.681, 4.795, 4.817], [5.434, 6.288, 5.663], [4.999, 5.519, 10.66], [5.979, 9.28, 4.987], [0.635, 9.819, 5.862], [6.625, 2.6, 10.615], [0.676, 0.279, 8.91], [4.987, 4.113, 7.879], [2.07, 2.025, 3.818], [0.491, 7.456, 8.41]], "O": [[3.148, 0.341, 2.849], [2.995, 2.091, 10.657], [10.156, 0.684, 7.068], [3.453, 6.322, 1.134], [8.15, 2.028, 1.26], [8.654, 4.823, 4.417], [6.864, 10.235, 3.232], [5.304, 0.997, 0.756], [0.7, 0.708, 4.542], [8.932, 1.648, 4.217], [9.233, 9.493, 4.922], [4.816, 10.055, 8.692], [0.163, 7.864, 6.424], [2.099, 0.038, 7.381], [7.656, 9.164, 10.003], [2.452, 7.794, 8.931], [9.469, 10.043, 1.526], [0.568, 7.383, 0.499], [3.329, 2.706, 5.466], [5.803, 2.565, 3.504], [4.709, 8.657, 0.776], [8.611, 6.504, 10.588], [4.514, 8.827, 3.453], [7.261, 1.838, 6.399], [1.313, 5.736, 3.332], [2.1, 10.235, 10.39], [10.638, 5.565, 8.789], [9.266, 7.452, 2.655], [8.339, 7.446, 7.918], [4.402, 5.748, 3.942], [3.656, 5.449, 6.726], [3.601, 4.434, 9.463], [1.365, 4.135, 0.188], [10.092, 1.557, 9.932], [2.008, 8.701, 2.468], [6.568, 4.375, 9.313], [3.132, 3.5, 2.798], [2.537, 9.359, 5.047], [6.523, 6.107, 2.331], [7.702, 9.875, 7.378], [0.869, 3.594, 4.873], [9.48, 3.324, 7.023], [5.502, 6.839, 9.131], [4.692, 2.09, 7.83], [4.791, 8.089, 6.477], [7.427, 1.276, 9.273], [0.677, 1.842, 2.075], [6.174, 4.392, 6.143], [1.709, 2.87, 8.459], [7.124, 7.503, 5.106], [9.753, 4.519, 1.622], [5.458, 3.863, 1.114], [9.998, 9.204, 8.963], [5.07, 0.141, 5.913]], "Si": [[8.381, 8.973, 8.542], [2.984, 9.489, 3.515], [2.406, 3.393, 9.87]], "Zn": [[3.735, 9.717, 6.952], [8.137, 5.533, 1.458], [8.558, 9.234, 3.105], [10.361, 4.563, 3.58], [5.469, 10.08, 1.863], [1.848, 0.721, 1.151], [4.353, 2.307, 1.855], [10.106, 0.644, 2.987], [5.602, 4.439, 3.031], [3.981, 0.51, 9.951], [2.848, 1.831, 7.156], [10.079, 2.741, 0.879], [8.565, 0.388, 0.097], [9.377, 8.223, 0.598], [2.242, 4.913, 1.784], [10.367, 2.17, 5.598], [8.886, 1.908, 8.2], [0.559, 7.367, 2.593], [8.901, 7.884, 6.033], [3.849, 7.065, 7.929], [4.732, 7.159, 2.419], [5.703, 8.715, 9.777], [0.307, 4.053, 7.821], [7.426, 1.618, 3.028], [8.0, 3.677, 5.797], [10.542, 5.56, 0.051], [7.534, 6.087, 9.049], [6.186, 0.577, 7.849], [7.994, 6.446, 3.753], [8.454, 0.38, 5.82]]}}, "run_times": ["melt and quench on the learned potential PET-MAD-S 1.6, 6 runs (97 to 103 atoms): 3,738 to 7,495 s each on 4 vCPUs (Intel Xeon).", "r²SCAN+rVV10 relaxation in VASP, 6 runs (97 to 103 atoms): 732 to 2,105 s each on 16 vCPUs (AMD EPYC, Intel Xeon).", "r²SCAN response to a field in VASP, 4 runs (97 to 103 atoms): 1,543 to 3,878 s each on 16 vCPUs (AMD EPYC, Intel Xeon).", "r²SCAN+rVV10 force constants in VASP, 4 runs (97 to 103 atoms): 1,516 to 2,099 s each on 16 vCPUs (AMD EPYC, Intel Xeon).", "r²SCAN+rVV10 elastic constants in VASP, 6 runs (97 to 103 atoms): 2,364 to 5,531 s each on 16 vCPUs (AMD EPYC, Intel Xeon).", "HSE06 levels in VASP, 4 runs (97 to 103 atoms): 291 to 467 s each on 16 vCPUs (AMD EPYC, Intel Xeon).", "r²SCAN optical spectrum in VASP, 4 runs (97 to 103 atoms): 1,103 to 3,388 s each on 16 vCPUs (AMD EPYC, Intel Xeon).", "r²SCAN response to a field in VASP (again, by damped steps, as the Born charges had missed their sum rule) (103 atoms): 2,363 s on 16 vCPUs (Intel Xeon)."]}